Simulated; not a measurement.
{"film": "amorphous In–Zn oxide (In:Zn = 2:1)", "defect": "one H in an oxygen vacancy", "method": "Plane-wave PAW DFT in VASP 6.6.1, with the potentials In_d, Ga_d_GW, Zn, O and H, at 450 eV, in a periodic amorphous cell of about 72 metal atoms, made self-consistent at the one k-point (¼, ¼, ¼). Each run begins with a rough one in PBEsol, which in a charged cell gives a BRMIX warning, as it starts from neutral atoms. Every run is a single point at a structure that r²SCAN relaxed in our DFT code, in a cell that a learned potential had quenched. A defect's structure is a minimum from a search about one site. It needn't be the lowest there, nor its charge the stable one. The cell has one defect for about 100 O, and a uniform background cancels any charge. Its O are matched to the perfect film's by the least movement, which also names any vacant site, and a distance from the defect is from the nearest of that site and its H. r²SCAN and LAK are meta-GGAs, and HSE06 is a screened hybrid. A quadrupole coupling, as NMR sees it, is C_Q = eQV_zz/h, where V_zz is the largest principal value in size of the electric field gradient at the nucleus, with the atoms at rest and no spin. η is that tensor's asymmetry, from 0 to 1, and near 1 the sign of C_Q means little. Q is 2.85783 for ²H, −25.58 for ¹⁷O, 772 for ¹¹⁵In, 107 for ⁷¹Ga and 122 for ⁶⁷Zn, in mb (Pyykkö, Mol. Phys. 116, 1328, 2018), the last good to 8%. The cores are frozen, so their polarisation is left out. The atoms described are any H, any hydroxyl's O, the nearest metal to any H on metal and, where electrons are trapped, the nearby metal or pair of metals whose spheres gain most s electrons in r²SCAN. Beside an H, those must also match the metals that hold the electrons in our DFT code. If that leaves no O or no metal, the most changed one is added, which is that within 4 Å whose 1s level the defect moves most, up or down. In, Ga and Zn count as bonded to O within 2.65, 2.35 and 2.5 Å, and to H within 2.45, 2.2 and 2.25, and H to O within 1.3.", "film's_making": "The film is modelled by 8 cubic, periodic and stoichiometric cells of 168 atoms, with no surface and no hydrogen of their own. A learned potential cooled each from a melt, at 30 K/ps from 1,900 to 700 K, at no pressure. Most compositions were cooled more slowly, but those like this one then tend to crystallise. r²SCAN relaxed the cells to zero pressure, though a cube keeps a shear stress of about 1 GPa, and aged them: it put a vacancy (neutral, and +2) or a proton at each O, or a hydride beside each metal atom, relaxed, undid that and relaxed again, and kept any form that was over 0.04 eV lower with no O–O or metal–metal bond. A wider search can still find lower ones. A sputtered or ALD film isn't made so, and its structure may differ.", "known_errors": "Against PySCF's r²SCAN with all electrons in 11 small molecules, the gradients at In, Ga and Zn were on average 10 to 12% too small with the usual potentials, and 2 to 4% with semicore ones, which free the next s and p shells. With either they were about 4% too small at O, and 3% too large at H. In four cells of amorphous InGaZnO₄, semicore potentials raised In's by 10%, Ga's by 9% and Zn's by 4%. No value here is corrected for that. In five defects' cells with the usual potentials, a cutoff of 600 eV or four k-points moved an element's in r²SCAN by under 1% on average. No larger cell was tried, and no second code has repeated a film.", "lab_check": "Against seven measured couplings of Zn, Ga and O in crystalline oxides and hydroxides, r²SCAN's median miss was 20%, which misses our bar of 15%, LAK's 20% and HSE06's 18%. r²SCAN's were 20 to 26% too small at three Ga, 43% at the one Zn, and up to 17% too large at three O. With semicore potentials, which we tried afterwards, its median miss was 18%. We found none at In or H, or in a film.", "series": "Quadrupole couplings: single H atoms in oxygen vacancies in amorphous In–Zn oxide (In:Zn = 2:1)", "cell": {"name": "cell 1, site 95", "atoms_with_no_defect": "In48 Zn24 O96", "side_Å": 13.05, "film's_density_g/cm³": 6.48}, "charge": "+1", "hydrogen_is": "H on metal", "metals_about_the_vacant_site_in_the_perfect_film": "In3", "atoms_within_4_Å_of_the_defect_or_described_below,_by_their_numbers_in_this_cell,_xyz_in_Å": "the vacant site: -0.15 -0.47 0.07; H 167: 0.00 0.00 0.00; In 25: -1.78 0.60 -0.02; In 41: 1.89 -0.61 0.23; O 77: 1.29 -2.73 0.20; O 145: 1.59 0.00 2.28; O 106: -1.75 -0.43 2.35; In 18: -0.78 -3.24 -0.07; O 163: -1.87 0.49 -2.14; O 73: -0.47 -2.53 -2.01; O 99: 2.41 -0.89 -1.85; O 146: 1.22 2.90 0.53; In 3: -0.05 -1.34 3.20; O 147: -1.81 2.70 -0.18; O 79: -2.68 -2.55 -0.07; O 91: -0.73 -3.22 2.09; In 38: 2.38 2.43 -1.09; O 131: 3.44 0.97 -0.12; In 31: 1.29 2.15 2.62; O 97: -3.72 0.08 0.53; In 2: 1.75 -3.00 -1.91; O 139: 1.27 1.96 -2.91; In 6: -1.61 -1.39 -3.31; Zn 53: -0.60 1.50 -3.44; In 24: -3.38 -1.79 1.73; O 158: -0.80 2.40 2.95; Zn 59: -0.23 3.98 0.09", "nuclei": [{"nucleus": "²H of atom 167", "is": "an H on metal", "neighbours_(and_how_many_O_each_metal_has)": "In at 1.88 Å (4 O), In at 2.00 Å (5 O); nearest O at 2.78 and 2.88 Å", "C_Q_MHz": {"r²SCAN": 0.066, "LAK": 0.069, "HSE06": 0.069}, "η": {"r²SCAN": 0.03, "LAK": 0.03, "HSE06": 0.03}}, {"nucleus": "¹⁷O of atom 106", "is": "the most changed O within 4 Å", "neighbours_(and_how_many_O_each_metal_has)": "In at 2.11 Å (6 O), In at 2.20 Å (6 O), In at 2.22 Å (6 O), In at 2.58 Å (4 O)", "from_the_defect_Å": 2.79, "in_the_perfect_film": "In at 2.10 Å (6 O), In at 2.14 Å (6 O), In at 2.16 Å (6 O)", "moved_from_there_Å": 0.23, "in_the_perfect_film_in_r²SCAN": {"C_Q_MHz": 3.38, "η": 0.65}, "C_Q_MHz": {"r²SCAN": -1.61, "LAK": -1.43, "HSE06": -1.8}, "η": {"r²SCAN": 0.61, "LAK": 0.6, "HSE06": 0.66}}, {"nucleus": "¹¹⁵In of atom 25", "is": "the nearest metal to an H on metal", "neighbours": "O at 2.09, 2.11, 2.13 and 2.58 Å; H at 1.88 Å; nearest metal In at 3.37 Å", "from_the_defect_Å": 1.88, "in_the_perfect_film": "O at 2.05, 2.06, 2.09 and 2.12 Å; nearest metal In at 3.38 Å", "moved_from_there_Å": 0.11, "in_the_perfect_film_in_r²SCAN": {"C_Q_MHz": 191, "η": 0.76}, "C_Q_MHz": {"r²SCAN": -182, "LAK": -179, "HSE06": -188}, "η": {"r²SCAN": 0.66, "LAK": 0.64, "HSE06": 0.67}}], "other_atoms_within_4_Å": {"columns": "the atom (and its neighbours), its distance from the defect in Å, C_Q in MHz in the perfect film in r²SCAN, the same here in r²SCAN, LAK and HSE06, and η here in r²SCAN", "rows": ["In 41 (5 O and 1 H, was 6 O) 2.00 191 -108 108 -118 1.00", "O 77 (In4) 2.68 -1.83 1.78 1.66 1.92 0.82", "O 145 (In4) 2.78 -1.83 -1.48 -1.39 -1.58 0.60", "In 18 (5 O) 2.84 275 307 303 323 0.23", "O 163 (In3Zn) 2.88 -1.42 -1.87 -1.69 -2.02 0.51", "O 73 (In3) 2.95 -4.19 -5.62 -5.28 -5.93 0.61", "O 99 (In4) 3.16 -1.93 -2.15 -1.99 -2.30 0.74", "O 146 (In2Zn) 3.19 5.00 5.18 4.77 5.41 0.56", "In 3 (6 O) 3.24 -182 -174 -172 -184 0.37", "O 147 (In3Zn) 3.26 3.14 2.96 2.79 3.15 0.94", "O 79 (In3) 3.28 4.59 4.22 3.85 4.52 0.70", "O 91 (In4) 3.46 -1.94 -2.13 -1.99 -2.28 0.39", "In 38 (4 O) 3.57 -286 -279 -274 -296 0.76", "O 131 (In4) 3.58 -2.33 -2.50 -2.36 -2.61 0.11", "In 31 (5 O) 3.62 232 249 246 263 0.82", "O 97 (In4) 3.64 2.88 -2.95 -2.78 -3.12 0.81", "In 2 (6 O, was 5 O) 3.73 -253 -204 -203 -214 0.54", "O 139 (In3Zn) 3.73 2.71 2.56 2.31 2.79 0.35", "In 6 (6 O) 3.80 -327 -291 -290 -309 0.51", "Zn 53 (4 O) 3.80 19.8 19.8 20.2 20.4 0.83", "In 24 (6 O) 3.86 -121 -135 -134 -143 0.65", "O 158 (In2Zn) 3.89 -3.47 -3.52 -3.35 -3.73 0.55", "Zn 59 (4 O) 3.98 20.6 -24.6 -24.7 -25.8 0.34"]}, "run_times": ["r²SCAN ground state, with core levels and field gradients, in VASP, 2 runs (168 atoms): 612 to 677 s each on 16 vCPUs (AMD EPYC, Intel Xeon).", "LAK ground state, with core levels and field gradients, in VASP (168 atoms): 879 s on 16 vCPUs (AMD EPYC).", "HSE06 ground state, with core levels and field gradients, in VASP (168 atoms): 2,198 s on 16 vCPUs (Intel Xeon)."]}